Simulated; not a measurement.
{"formula": "Sc3Te4", "space_group": "C2/m", "property": "surface energy and work function", "of": {"face": "(0 0 1)", "terminations": ["Te, with Sc at 0.24 Å beneath it as cut", "Sc, with Te at 1.14 Å beneath it as cut"]}, "method": {"name": "r²SCAN+rVV10 on a slab", "program": "dft", "known_error": "In our r²SCAN tests on four faces of Fe and Ni, work functions were 0.25 to 1.0 eV too low, and Fe's mean surface energy matched measurement; other magnets' are untested."}, "notes": ["The slab was started in the crystal's magnetic order, and no other was tried at the face.", "The surface stress is rough: in our test on one face of a metal, it went from 0.8 to 1.9 N/m with the mesh and the thickness.", "The cut breaks 12.8 Sc–Te (2.90 to 2.98 Å) and 3.2 Sc–Sc (3.42 Å) bonds per nm², for the two new faces together.", "The slab's two sides differ, so its energy and stress are their means, and any pair of numbers is in the order of the terminations.", "The slab is bare and stoichiometric. A learned potential (PET-OMat) chose its cut and starting positions, from which r²SCAN+rVV10 relaxed it, with its middle held. A reconstruction may have been missed, and no other thickness was tried.", "The values leave out spin–orbit coupling."], "caution": "The crystal's structure or ground state is in some doubt; see the notes after the results.", "values": {"mean_surface_energy_J_per_m2": 0.93, "work_function_eV": [4.42, 3.37], "mean_tensile_surface_stress_averaged_over_directions_N_per_m": 0.6, "outer_atoms_move_out_from_slab_middle_A": [{"Te": 0.02}, {"Sc": -0.19}]}, "structure": {"cell": {"a": 15.221, "b": 4.114, "c": 7.209, "beta": 117.87}, "sites": [["Sc", "2a", 0, 0, 0], ["Sc", "4i", 0.254, 0, 0.2735], ["Te", "4i", 0.1182, 0, 0.4528], ["Te", "4i", 0.3709, 0, 0.0373]], "relaxed_in": "r²SCAN+rVV10", "starting_structure": "a calculated one from the Alexandria database", "slab": {"atoms": 28, "thickness_A": 12.7, "surface_cell": {"a": 4.11, "b": 15.22, "gamma": 90.0}}}, "ground_state": {"method": "r²SCAN+rVV10", "program": "dft", "energy_above_hull_meV_per_atom": 5, "magnetic_order": "antiferromagnetic", "kind_of_order_is_decided_in_this_method": false}, "notes_on_the_results": {"notes": ["Another cut of this face gives 0.99 J/m², as the mean of its two sides.", "The remaining notes are on the crystal's structure and ground state.", "The crystal lies 5 meV per atom above another structure of this formula, one built by analogy with a form of Y₃Te₄, in space group Pbam.", "The magnetic order is undecided, since the lowest states are too close to rank with confidence. DFT often gives a metal weak moments that the real one lacks, so this one's may not be real."]}, "run_times": {"this_property": ["The learned potential PET-OMat, first guess at the structure, which DFT may not use (14 atoms): 9 s on 4 vCPUs (AMD EPYC).", "The learned potential PET-OMat, screening and relaxations of candidate slabs, 3 runs (at most 96 atoms): from 61 s (1 face) to 2.4 min (16 faces) on 16 vCPUs, summing to 4.8 min.", "r²SCAN+rVV10 relaxation in a fixed cell, 4 runs (spin-polarised, cell with vacuum): from 93 s (56 atoms, 15 k-points, 4 steps) to 15 min (56 atoms, 15 k-points, 6 steps) on 16 vCPUs, summing to 21 min.", "r²SCAN+rVV10 single point, 8 runs (spin-polarised): from 66 s (14 atoms, 588 k-points) to 16 min (56 atoms, 28 k-points, cell with vacuum) on 16 vCPUs, summing to 32 min.", "Together these used 15 vCPU-hours.", "These runs were for 4 cuts of its faces together."]}}